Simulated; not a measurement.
{"formula": "Ta4Au2CN", "space_group": "P-3m1", "property": "Bader charges", "method": {"name": "r²SCAN, with Bader's analysis of the density", "program": "our DFT code", "known_error": "In our tests on over 100 crystals, our DFT code's and VASP's mean charges of an element differed by 0.01 e in the median, and by about 0.3 e at most, in perchlorates, where our DFT code's match a calculation with all the electrons."}, "notes": ["Sites are numbered by element in the order of the structure's list, and are given only where an element's atoms differ by 0.05 e or more.", "A Bader charge is not an oxidation state: in a salt it's usually smaller, and in an alloy it also counts how the atoms share the space.", "Our own script averages the atoms' charges, and gives any maximum of the density on a bond between two like atoms of a non-metal or metalloid to those atoms.", "Electrons between the atoms, as in an electride, count as an atom's unless the density has a maximum there.", "The values leave out spin–orbit coupling."], "structure": {"cell": {"a": 3.15, "c": 13.613}, "sites": [["Ta", "2d", "1/3", "2/3", 0.0874], ["Ta", "2d", "1/3", "2/3", 0.4156], ["Au", "2d", "1/3", "2/3", 0.7473], ["C", "1a", 0, 0, 0], ["N", "1b", 0, 0, 0.5]], "relaxed_in": "r²SCAN", "starting_structure": "a calculated one from the Open Quantum Materials Database"}, "values": {"mean_charges_e": {"Ta": 1.57, "Au": -1.13, "C": -2.08, "N": -1.92}, "charges_of_unlike_sites_e": {"Ta1": 1.59, "Ta2": 1.54}, "mean_basin_volumes_Å3": {"Ta": 13.0, "Au": 22.1, "C": 11.2, "N": 9.9}}, "ground_state": {"method": "r²SCAN", "program": "our DFT code", "energy_above_hull_meV_per_atom": 103, "magnetic_order": "none"}, "run_times": {"this_property": ["Our DFT code, r²SCAN single point with Bader charges (8 atoms, 972 k-points): 24 s on 4 vCPUs (AMD EPYC)."]}}